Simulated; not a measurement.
{"formula": "CaZn9Al2", "space_group": "I4_1/amd", "property": "optical response and colour of a metal", "method": {"name": "r²SCAN", "program": "dft", "known_error": "In our tests on 21 metals, its reflectance near 633 nm missed the measured one by 4 percentage points in the median, but by 19 to 28 in copper, TiN and AuAl₂, and in an earlier test by 38 in VN."}, "notes": ["The spectrum is that of independent particles, without local fields or spin–orbit coupling. The free electrons' damping isn't calculated, but taken as 0.1 eV. The transitions between bands are smeared by 0.1 eV, and their lifetimes, which would smooth peaks and dips, are left out.", "A reflectance is a flat surface's at normal incidence, and the colour is that of its mirror reflection in daylight. They and ε are means over polarisations. The film is free-standing and has that mean ε, and the sunlight is AM1.5G. The sphere is far smaller than the wavelength, and a value for a range is a mean over photon energy.", "The lowest plasmon is taken as the first energy at which ε₁ rises through zero with an ε₂ under 2, or under 5 if that zero is sharp. The strongest peak of energy loss can lie far higher. Over 8 eV ε₁ often grazes zero, so the plasmon can be many eV wide, and another zero could have counted. Its energy hasn't been tested against measurement."], "values": {"unscreened_plasma_energy_of_free_electrons_eV": 4.49, "least_unscreened_plasma_energy_over_polarisations_eV": 3.99, "polarisation_of_plasmon_and_onset": "along c", "lowest_plasmon_eV": 12.85, "interband_onset_eV": null, "reflectance_percent": {"450 nm": 76, "550 nm": 75, "633 nm": 74, "650 nm": 74}, "permittivity_at_633_nm": {"ε1": -21, "ε2": 41}, "interband_ε2": {"0.5 eV": 150, "0.75 eV": 80, "1 eV": 57, "1.25 eV": 57, "1.5 eV": 52, "2 eV": 39, "3 eV": 14, "5 eV": 3.2}, "plasmonic_quality_−ε1/ε2_at_633_nm": 0.5, "colour_CIELAB": {"L*": 89, "a*": 0, "b*": -1, "C*": 1}, "sunlight_absorbed_by_an_opaque_piece_percent": 26, "daylight_through_a_10_nm_film_percent": 10, "width_of_hyperbolic_range_eV": 0.0, "absorption_of_a_small_sphere_in_water_um2_per_um3": {"400 to 700 nm": 7.3, "700 to 1350 nm": 2.6}, "mean_interband_ε2_from_800_to_2500_nm": 72}, "structure": {"origin_choice": 2, "cell": {"a": 10.519, "c": 6.95}, "sites": [["Ca", "4a", 0, 0.75, 0.125], ["Zn", "4b", 0, 0.25, 0.375], ["Zn", "32i", 0.1217, 0.0433, 0.1747], ["Al", "8d", 0, 0, 0.5]], "relaxed_in": "r²SCAN", "starting_structure": "a calculated one from the Alexandria database"}, "ground_state": {"method": "r²SCAN", "program": "dft", "energy_above_hull_meV_per_atom": 39, "magnetic_order": "none"}, "notes_on_the_results": {"notes": ["The free electrons' plasma energy is 4.49 eV (4.0 across c and 5.3 along c). The plasmon is given for light polarised along c, where the crystal conducts best. With the transitions between bands, the lowest plasmon lies at 12.85 eV, where that polarisation's ε₁ rises through zero and ε₂, with the free electrons' part, is 0.60.", "For light polarised along c, the ε₂ of the transitions between bands is already over 1 at 0.3 eV, the lowest energy that is looked at, so no onset is given. A clear window, in which it stays under 1 just above the plasmon, is looked for only where the plasmon lies under 5 eV.", "The absorption of a small sphere of it in water has no strong, clear peak between 0.5 and 5 eV, but rises to 77 μm² per μm³ by 5 eV. The sphere's plasmon needs ε₁ near −3.5 and a small ε₂."]}, "run_times": {"this_property": ["r²SCAN single point with independent-particle optics (24 atoms, 160 k-points, 80-point k-mesh for the optics, 251 bands, k·p interpolation between the k-points): 3.7 min on 4 vCPUs (Intel Xeon)."]}}